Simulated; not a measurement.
{"formula": "BaFeF6", "space_group": "I4/mmm", "property": "relaxed structure and formation energy", "method": {"name": "r²SCAN+U (U = 2.5 eV on Fe)", "program": "dft", "known_error": "On oxides and halides with a U in our tests, it missed measured formation enthalpies by 0.03 eV per atom and volumes by 1% on average. Its competing phases and elements may have used any of our builds. Put on one zero, their energies agreed within 0.13 meV per atom in nine of ten, but about one magnetic run in fifty ended in another state."}, "notes": ["A learned potential took the relaxation's first steps, and DFT finished it. No distortion of lower symmetry was looked for, except any that an order of spins or orbitals brings, so the crystal may be unstable against one.", "The hull is built from a list of measured and predicted phases of these elements, in the same method. Most of those were relaxed by a learned potential and then loosely by DFT, which in a few left the potential's cell as it was.", "The energies of the metals with a U, and of O₂, F₂ and Cl₂, each have a shift that is fitted to measured formation enthalpies.", "In our tests on fluorides of Cr and Co, the method favoured the metal's higher valence by about 0.2 eV per metal atom, which bears on the energy above the hull.", "A label such as F1 counts that element's sites, in the structure's order.", "The formation energy is relative to bcc Ba, Fe's fitted energy and F₂'s fitted energy.", "In our tests on five chlorides and bromides, the gap in r²SCAN with a U was up to 1.5 eV too narrow. We have tested no fluoride, whose gap may be several eV too narrow.", "r²SCAN+U can choose the wrong magnetic order, or give one to a crystal that really has none.", "With a U, an order of the d orbitals can distort a crystal far more than it really does."], "caution": "Some of these results are doubtful; see the notes after them.", "values": {"formation_energy_eV_per_atom": -2.89, "energy_above_hull_meV_per_atom": 95, "band_gap_eV": 0.34, "gap_is_direct": false, "least_direct_gap_eV": 0.54, "density_g_per_cm3": 2.95, "volume_Å3_per_atom": 21.62, "magnetic_order": "ferromagnetic", "kind_of_order_is_decided_in_this_method": false, "net_moment_μB_per_formula_unit": 4.0, "dimensions_of_bonding": 3, "is_polar": false, "nearest_neighbours_Å": {"Fe–F": 1.77, "Ba–F": 2.55}, "neighbours": {"Ba": "6 F (4 at 2.55 and 2 at 2.65 Å) [BaF₆ octahedron]", "Fe": "6 F (2 at 1.77 and 4 at 1.88 Å) [FeF₆ octahedron]", "F1": "1 Fe at 1.77 Å and 1 Ba at 2.65 Å", "F2": "1 Fe at 1.88 Å and 1 Ba at 2.55 Å"}, "lowest_mixture_of_other_formulas": [{"formula": "BaFe2F10", "space_group": "Cmce", "share_of_atoms": 0.812, "formation_energy_eV_per_atom": -2.66, "structure_is_by_analogy": true}, {"formula": "BaF2", "space_group": "Fm-3m", "share_of_atoms": 0.188, "formation_energy_eV_per_atom": -4.197, "structure_is_from": "the Materials Project"}], "energy_above_that_mixture_meV_per_atom": 58}, "structure": {"cell": {"a": 6.256, "c": 8.836}, "sites": [["Ba", "2a", 0, 0, 0], ["Fe", "2b", 0, 0, 0.5], ["F", "4e", 0, 0, 0.3002], ["F", "8h", 0.288, 0.288, 0]], "relaxed_in": "r²SCAN+U (U = 2.5 eV on Fe)", "before_relaxation": {"source": "a calculated one from the Alexandria database", "space_group": "Fm-3m", "cell": {"a": 8.925}, "sites": [["Ba", "4a", 0, 0, 0], ["Fe", "4b", 0.5, 0.5, 0.5], ["F", "24e", 0.2891, 0, 0]]}}, "notes_on_the_results": {"notes": ["Another state ties with parallel spins, which are shown by convention.", "The lowest orders that were compared lie within 1 meV per magnetic atom of each other, so in this method the crystal would order only below about 10 K, if at all, unless other pairs of spins couple more strongly.", "The crystal's relaxation began in space group Fm-3m with 8 atoms in the primitive cell, and didn't keep that symmetry.", "Through its 6 F, Ba shares corners with 6 Fe. Through its 6 F, Fe shares corners with 6 Ba.", "The crystal lies 95 meV per atom above another structure of this formula, one built by analogy with a form of BaNiF₆, in space group C2/m. That structure has a formation energy of −2.986 eV per atom and 14.0 Å³ per atom, and is listed with 8 atoms in its primitive cell. On its own mesh of k-points, that structure's gap is 0.6 eV in r²SCAN+U (a full calculation may find another magnetic order, and a gap that differs by about 1 eV).", "The magnetic order is undecided, since the lowest states are too close to rank with confidence.", "The starting structure's symmetry leaves electrons in a partly filled degenerate level, so strains that split it were tried too, and led to this state.", "Occupations of the d shells' natural orbitals, out of 1 for each spin, with U = 2.5 eV on Fe: Fe, majority 0.99 × 4, 0.59 and minority 0.32, 0.28, 0.14 × 2, 0.13.", "The electrons with a U may settle in several states, and this is the lowest that a search found in this cell. The orbitals with a U have less symmetry than the starting structure, and the atoms were free to follow.", "The band gap is indirect, from the zone-boundary point k = (0.5, 0, 0.5) to Γ. Both edges of the gap belong to the majority spin. The least direct gap within one spin lies at a point near k = (0.48, 0, 0). Here k is in the reciprocal axes of the conventional cell."]}, "run_times": {"relaxation_and_ground_state": ["The learned potential PET-OMat, first guess at the structure, which DFT may not use (8 atoms): 14 s on 4 vCPUs (AMD EPYC).", "r²SCAN+U single point, 11 runs: from 7 s (8 atoms, 5×5×5 k-mesh, light settings) to 46 s (16 atoms, 108 k-points, spin-polarised, light settings) on 4 vCPUs (AMD EPYC), summing to 2.8 min.", "r²SCAN+U search for the lowest filling of the orbitals, 5 runs (8 atoms, 16 k-points, spin-polarised, light settings): 6 s to 2.1 min each on 4 vCPUs (AMD EPYC), summing to 4.8 min.", "r²SCAN+U relaxation, 5 runs (8 atoms, spin-polarised): from 15 s (6×6×6 k-mesh, 4 steps) to 24 s (4×4×4 k-mesh, 5 steps) on 4 vCPUs (AMD EPYC), summing to 97 s.", "r²SCAN+U relaxation, 3 runs (spin-polarised): from 7 s (8 atoms, 6×6×6 k-mesh, 2 steps) to 17 s (8 atoms, 6×6×6 k-mesh, 9 steps) on 16 vCPUs, summing to 38 s.", "r²SCAN+U single point, 27 runs (spin-polarised): from 6 s (8 atoms, 3×3×3 k-mesh, light settings) to 21 s (16 atoms, 108 k-points, light settings) on 4 vCPUs (AMD EPYC), summing to 5.3 min.", "r²SCAN+U single point, 3 runs (spin-polarised): from 10 s (16 atoms, 64 k-points, light settings) to 15 s (16 atoms, 108 k-points) on 16 vCPUs (AMD EPYC), summing to 39 s.", "r²SCAN+U single point with band energies (8 atoms, 6×6×6 k-mesh, bands at 94 k-points, spin-polarised): 14 s on 16 vCPUs (AMD EPYC).", "r²SCAN+U single point with band energies, 2 runs (8 atoms, 6×6×6 k-mesh, spin-polarised): 17 s (bands at 26 k-points) and 18 s (bands at 15 k-points) on 4 vCPUs (AMD EPYC).", "Together these used 85 vCPU-minutes."]}}